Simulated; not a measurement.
{"formula": "CsRbSnSe3", "space_group": "C2/m", "property": "effective masses", "method": {"name": "r²SCAN+rVV10 without spin–orbit coupling or phonons, as the bare bands' conductivity masses, averaged over each edge's carriers at 300 K", "program": "The DFT code and BoltzTraP2 26.3.1", "known_error": "In our tests against HSE06 with spin–orbit coupling, r²SCAN's mean masses were 8% off for the electrons of 12 semiconductors and 13% off for the holes of nine, which were mostly too light."}, "notes": ["A carrier's mass is the harmonic mean over directions.", "The distance to the next band is the least at one k-point, among the states within 0.1 eV of the edge.", "Spin–orbit coupling on its heavy atoms can change the masses markedly.", "Coordinates of k are in the reciprocal axes of the conventional cell.", "The remaining notes are on the crystal's structure and ground state.", "The gap in r²SCAN+rVV10 is typically 20 to 30% too narrow, by our tests."], "structure": {"cell": {"a": 14.481, "b": 7.34, "c": 10.437, "beta": 125.83}, "sites": [["Cs", "4i", 0.1926, 0, 0.822], ["Rb", "4i", 0.4141, 0, 0.6332], ["Sn", "4i", 0.1264, 0, 0.1947], ["Se", "4g", 0, 0.262, 0], ["Se", "4i", 0.119, 0, 0.425], ["Se", "4i", 0.3144, 0, 0.2416]], "relaxed_in": "r²SCAN+rVV10", "starting_structure": "a calculated one, made by putting other elements into a structure from the Materials Project or the Crystallography Open Database and relaxing it with the learned potential PET-OMat"}, "values": {"electron_mass_mₑ": 1.2, "electron_masses_by_direction_mₑ": {"along b": 0.79, "at 19° from [101]": 1.2, "at 3° from [10−1]": 2.2}, "electron_density_of_states_mass_mₑ": 1.3, "effective_density_of_conduction_states_at_300_K_per_cm3": 3.5e+19, "conduction_bottom_at": "zone-boundary point k = (1, 0, −0.5)", "distance_to_the_next_conduction_band_eV": 0.08, "hole_mass_mₑ": 1.6, "hole_masses_by_direction_mₑ": {"along b": 0.59, "at 2° from the normal to the ab plane": 8.6, "at 2° from a": 15}, "hole_density_of_states_mass_mₑ": 5.2, "effective_density_of_valence_states_at_300_K_per_cm3": 2.9e+20, "valence_top_at": "Γ", "distance_to_the_next_valence_band_eV": 0.0}, "ground_state": {"method": "r²SCAN+rVV10", "program": "dft", "energy_above_hull_meV_per_atom": 0, "magnetic_order": "none"}, "run_times": {"this_property": ["r²SCAN+rVV10 single point with band energies, 6 runs (12 atoms, 24 k-points): from 11 s (bands at 37 k-points) to 62 s (bands at 320 k-points) on 16 vCPUs (Intel Xeon), summing to 3.2 min.", "r²SCAN+rVV10 single point with band energies (12 atoms, 24 k-points, bands at 1 k-point): 9 s on 4 vCPUs (Intel Xeon).", "BoltzTraP2, band interpolation and Boltzmann transport (12 atoms, 9 bands, 649 irreducible k-points): 30 s on 4 vCPUs (AMD EPYC).", "Together these used 54 vCPU-minutes."]}}